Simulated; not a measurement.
{"formula": "NbCoSn", "space_group": "F-43m", "property": "phonon spectrum", "method": {"name": "harmonic phonons by finite displacements in r²SCAN", "program": "The DFT code for the forces and phonopy 4.13 for the interpolation, with our own scripts for the force constants and sums", "known_error": "In our tests of r²SCAN on insulators without moments, the highest optical frequency at Γ, without any longitudinal shift, was typically 1.3% from the measured one (91 crystals) and the entropy at 298 K 1.2% (62), with nine in ten within about 6 and 4%, but one soft polar mode was 30% too low."}, "notes": ["The force constants are from frozen waves at 8 distinct wavevectors, on a superlattice that is at least 16 Å across.", "The LO–TO splitting is from Born charges and ε∞ found by perturbation theory with r²SCAN.", "The optical frequencies at Γ are without the shift of the longitudinal modes.", "The sums over the modes are given whether or not the crystal survives to each temperature, and leave out anharmonicity and thermal expansion.", "An instability between the calculated wavevectors could be missed, as could a weak one to a uniform strain.", "The Debye temperature is that of a Debye spectrum with the same mean frequency, and can lie far from the usual one, which rests on the sound waves.", "The dispersion's lines are in the reciprocal axes of the conventional cell, and run from Γ up to the wave that doubles the primitive cell. A point with * is interpolated, which is least sure for the lowest branches, and can make a real mode imaginary. At ζ = 0 the longitudinal modes have their shift for that direction.", "The values leave out spin–orbit coupling.", "The remaining notes are on the crystal's structure and ground state.", "In an intermetallic compound, boride, carbide or silicide of a transition metal, the gap in r²SCAN can be too wide as well as too narrow."], "caution": "The crystal's structure or ground state is in some doubt; see the notes after the results.", "values": {"has_imaginary_modes": false, "highest_frequency_cm-1": 315, "optical_frequencies_at_gamma_cm-1": [210, 210, 210, 254, 254, 254], "highest_longitudinal_frequency_at_gamma_cm-1": 315, "frequencies_at_zone_boundary_cm-1": {"X": [99, 99, 104, 213, 213, 244, 244, 249, 287], "L": [134, 134, 176, 181, 181, 211, 247, 247, 284]}, "dispersion_cm-1": {"(ζ, 0, 0)": {"ζ = 0": [0, 0, 0, 210, 210, 212, 254, 254, 315], "ζ = 1/4*": [39, 39, 84, 200, 213, 213, 251, 251, 315], "ζ = 1/2": [72, 72, 157, 170, 217, 217, 245, 245, 311], "ζ = 3/4*": [93, 93, 126, 216, 216, 219, 243, 243, 300], "ζ = 1": [99, 99, 104, 213, 213, 244, 244, 249, 287]}, "(ζ, ζ, 0)": {"ζ = 0": [0, 0, 0, 210, 210, 212, 254, 254, 315], "ζ = 1/4*": [57, 71, 108, 200, 202, 217, 250, 253, 308], "ζ = 1/2": [96, 131, 164, 175, 192, 228, 248, 251, 286], "ζ = 3/4*": [104, 119, 129, 197, 220, 230, 244, 255, 277], "ζ = 1": [99, 99, 104, 213, 213, 244, 244, 249, 287]}, "(ζ, ζ, ζ)": {"ζ = 0": [0, 0, 0, 210, 210, 212, 254, 254, 315], "ζ = 1/8*": [41, 41, 67, 208, 208, 211, 253, 253, 312], "ζ = 1/4": [81, 81, 126, 202, 202, 208, 251, 251, 304], "ζ = 3/8*": [116, 116, 165, 191, 191, 207, 248, 248, 291], "ζ = 1/2": [134, 134, 176, 181, 181, 211, 247, 247, 284]}}, "density_of_states": {"bin_width_cm-1": 20, "percent_of_modes": [0, 0, 1, 2, 5, 10, 8, 6, 2, 10, 16, 6, 22, 3, 6, 2]}, "mean_frequency_cm-1": 195, "mean_frequency_by_element_cm-1": {"Nb": 189, "Co": 235, "Sn": 162}, "debye_temperature_of_the_mean_frequency_K": 374, "widest_gap_cm-1": 10, "branch_groups": [{"branches": 8, "range_cm-1": [0, 261], "kinetic_energy_percent": {"Sn": 37, "Nb": 36, "Co": 27}}, {"branches": 1, "range_cm-1": [271, 315], "kinetic_energy_percent": {"Co": 81, "Nb": 12}}], "zero_point_energy_meV_per_atom": 36.3, "vibrational_free_energy_meV_per_atom": {"50 K": 36, "100 K": 34, "200 K": 19, "298 K": -7, "600 K": -127, "1000 K": -345}, "vibrational_entropy_J_per_K_mol_atoms": {"50 K": 1.8, "100 K": 8.0, "200 K": 20.3, "298 K": 29.1, "600 K": 45.8, "1000 K": 58.4}, "isochoric_heat_capacity_J_per_K_mol_atoms": {"50 K": 4.7, "100 K": 13.6, "200 K": 21.0, "298 K": 23.0, "600 K": 24.4, "1000 K": 24.8}, "isochoric_specific_heat_at_298_K_J_per_g_K": 0.255, "mean_on_site_force_constant_N_per_m": {"Nb": 211, "Co": 202, "Sn": 208}, "rms_displacement_along_one_axis_at_298_K_Å": {"Nb": 0.06, "Co": 0.062, "Sn": 0.063}, "rms_displacement_along_one_axis_at_0_K_Å": {"Nb": 0.033, "Co": 0.037, "Sn": 0.032}}, "structure": {"cell": {"a": 5.93}, "sites": [["Nb", "4a", 0, 0, 0], ["Co", "4c", 0.25, 0.25, 0.25], ["Sn", "4b", 0.5, 0.5, 0.5]], "relaxed_in": "r²SCAN", "starting_structure": "a calculated one from the Materials Project"}, "ground_state": {"method": "r²SCAN", "program": "dft", "energy_above_hull_meV_per_atom": 0, "magnetic_order": "none"}, "notes_on_the_results": {"notes": ["The zone's boundary is listed only where a wave doubles the cell. The softest mode there has 60% of its kinetic energy on Sn, 28% on Nb and 12% on Co, and moves the atoms mostly across the wavevector. Sn moves furthest.", "The remaining notes are on the crystal's structure and ground state.", "Learned potentials relaxed some other structures of this formula and put them higher, and DFT didn't calculate them, so one may still be lower."]}, "run_times": {"this_property": ["r²SCAN single point, 8 runs: from 6 s (3 atoms, 8×8×8 k-mesh) to 24 s (6 atoms, 256 k-points) on 4 vCPUs (AMD EPYC), summing to 2.5 min.", "r²SCAN single point, 16 runs (12 atoms, 128 k-points): 13 to 20 s each on 16 vCPUs (AMD EPYC), summing to 4.3 min.", "r²SCAN DFPT permittivity and Born charges with their ground state (3 atoms, 7×7×7 k-mesh, further k-points of its own for the field's response): 30 s on 4 vCPUs (Intel Xeon Platinum 8259CL).", "phonopy, phonon spectrum and thermal properties from given force constants (3 atoms): 2 s on 4 vCPUs (Intel Xeon).", "phonopy, phonon density of states from given force constants (3 atoms): 2 s on 4 vCPUs (Intel Xeon).", "phonopy, phonon dispersion from given force constants (3 atoms): 1 s on 4 vCPUs (Intel Xeon).", "Together these used 81 vCPU-minutes."]}}